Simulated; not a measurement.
{"formula": "C8H4O4Zn", "space_group": "P2_1/c", "property": "band gap under pressure", "method": {"name": "r²SCAN+rVV10, from cells of slightly less and more volume with the shape and atoms relaxed, at 0 K", "program": "dft", "known_error": "In our tests of r²SCAN on nine mostly stiff crystals without moments, the gap's dE/d ln V was on average 1.0 eV from the measured one and its dE/dP 7 meV per GPa, though a soft crystal's error per GPa can be many times that."}, "notes": ["Its molecules, chains or layers are only weakly bound to one another, so the modulus, and any slope per GPa, is rough.", "The remaining notes are on the crystal's structure and ground state.", "The gap in r²SCAN+rVV10 is typically 20 to 30% too narrow, by our tests."], "structure": {"cell": {"a": 10.424, "b": 5.226, "c": 13.72, "beta": 109.76}, "sites": [["Zn", "4e", 0.0561, 0.0395, 0.3767], ["H", "4e", 0.307, 0.5536, 0.4637], ["H", "4e", 0.3636, -0.0206, 0.7622], ["H", "4e", 0.4868, 0.217, 0.508], ["H", "4e", 0.5151, 0.5667, 0.1585], ["C", "4e", 0.1346, 0.6684, 0.5605], ["C", "4e", 0.1694, 0.1781, 0.2425], ["C", "4e", 0.2375, 0.0408, 0.0887], ["C", "4e", 0.2527, 0.203, 0.1732], ["C", "4e", 0.3218, 0.0728, 0.0293], ["C", "4e", 0.3522, 0.1065, 0.6972], ["C", "4e", 0.4213, 0.2393, 0.5541], ["C", "4e", 0.4367, 0.0793, 0.6383], ["O", "4e", 0.045, 0.6661, 0.6041], ["O", "4e", 0.066, 0.1821, 0.7291], ["O", "4e", 0.1456, 0.6659, 0.9978], ["O", "4e", 0.2098, 0.4695, 0.8196]], "relaxed_in": "r²SCAN+rVV10", "starting_structure": "a measured one from the Crystallography Open Database"}, "values": {"gap_slope_with_pressure_meV_per_GPa": -75.4, "gap_slope_with_log_volume_eV": 1.25, "least_direct_gap_slope_with_log_volume_eV": 1.03, "hydrostatic_bulk_modulus_GPa": 16.5}, "ground_state": {"method": "r²SCAN+rVV10", "program": "dft", "energy_above_hull_meV_per_atom": 192, "band_gap_eV": 3.83, "magnetic_order": "none"}, "notes_on_the_results": {"notes": ["With 2% less and more volume (steps of 0.02 in ln V), and the shape and atoms relaxed, the pressure changes by +0.36 and −0.30 GPa, which is a bulk modulus of 16.5 GPa. Each 1% of volume changes a by 0.29%, b by 0.24% and c by 0.30%, and the angles too.", "The r²SCAN+rVV10 gap changes by −26 meV when squeezed and by +24 meV when stretched, so dE/d ln V is 1.25 eV and dE/dP is −75.4 meV per GPa.", "The least direct gap changes by −23 meV when squeezed and by +19 meV when stretched, so its dE/d ln V is 1.03 eV and its dE/dP is −62.5 meV per GPa."]}, "run_times": {"this_property": ["r²SCAN+rVV10 relaxation in a fixed cell, 9 runs (68 atoms, 60 k-points): from 13 s (1 step) to 2.1 min (9 steps) on 16 vCPUs, summing to 8.7 min.", "r²SCAN+rVV10 single point with band energies, 3 runs (68 atoms, 18 k-points): from 14 s (bands at 51 k-points) to 22 s (bands at 28 k-points) on 16 vCPUs, summing to 52 s.", "Together these used 2.5 vCPU-hours."]}}